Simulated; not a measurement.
{"formula": "Ta2VPt3", "space_group": "Pmma", "property": "electric field gradients and quadrupole couplings", "method": {"name": "r²SCAN", "program": "dft", "known_error": "These runs use the DFT code's usual PAW data, as the ground state did."}, "notes": ["The gradients are for atoms at rest. Vzz is the tensor's principal value of largest size. A coupling is the size of eQVzz/h, for the isotope's tabulated quadrupole moment Q (Stone, IAEA, INDC(NDS)-0833, 2021). A site's number counts its element's sites in the structure's order.", "Spin–orbit coupling is left out, which can move the gradients at and beside Ta and Pt. In our tests it moved some heavy elements' by next to nothing, and Bi's in Bi₂Se₃ by over half.", "The gradients are those of the magnetic state, whose order, uneven filling of the orbitals or slight distortion can give a site a gradient or an asymmetry that the structure's symmetry forbids. Where it makes a site's atoms differ, the largest is given. An NQR line leaves out the hyperfine field of that order, which would split it.", "The remaining notes are on the crystal's structure and ground state.", "r²SCAN can give a metal moments that are too large, or that the real one lacks, and can choose the wrong order."], "caution": "Some of these results are doubtful; see the notes after them.", "structure": {"cell": {"a": 13.721, "b": 2.78, "c": 4.92}, "sites": [["Ta", "4i", 0.0861, 0, 0.1688], ["V", "2e", 0.25, 0, 0.5031], ["Pt", "2f", 0.25, 0.5, 0.9961], ["Pt", "4j", 0.0842, 0.5, 0.6625]], "relaxed_in": "r²SCAN", "starting_structure": "a calculated one, made by putting other elements into a structure from the Materials Project or the Crystallography Open Database and relaxing it with the learned potential PET-OMat"}, "values": {"sites": {"Ta": {"Vzz_1e21_V_per_m2": 1.72, "asymmetry": 0.15, "isotope": "181Ta", "quadrupole_coupling_size_MHz": 132, "highest_NQR_line_MHz": 28.2}, "V": {"Vzz_1e21_V_per_m2": 1.76, "asymmetry": 0.92, "isotope": "51V", "quadrupole_coupling_size_MHz": 2.21, "highest_NQR_line_MHz": 0.43}, "Pt1": {"Vzz_1e21_V_per_m2": 6.89, "asymmetry": 0.01, "Vzz_axis": "along b (towards a neighbouring Pt)"}, "Pt2": {"Vzz_1e21_V_per_m2": -12.8, "asymmetry": 0.2, "Vzz_axis": "at 44° to its shortest bond (to V)"}}}, "ground_state": {"method": "r²SCAN", "program": "dft", "energy_above_hull_meV_per_atom": 0, "magnetic_order": "antiferromagnetic"}, "notes_on_the_results": {"notes": ["By Löwdin's projections in the DFT code, Pt1's d orbitals hold 8.85 electrons, and dxy + dx²−y² − (dxz + dyz)/2 − dz² is +0.02, with z along the axis of Vzz; Pt2's d orbitals hold 8.84 electrons, and dxy + dx²−y² − (dxz + dyz)/2 − dz² is +0.02, with z along the axis of Vzz. These counts move charge from anions to cations, so they compare only between sites with like neighbours, and to about 0.03 electron. A positive imbalance makes Vzz more positive, but uneven p orbitals, which aren't counted, often outweigh it.", "The gradient at Pt1 and Pt2 is what is left of large parts that cancel.", "At Ta and V, a coarser mesh of k-points may change the gradient by up to a quarter, or by 0.04 × 10²¹ V/m² where it is small.", "We haven't compared a gradient at Pt1 and Pt2 with measurement, so the known error doesn't cover it.", "Where the asymmetry is near 1, Vzz's sign and axis say little."]}, "run_times": {"this_property": ["r²SCAN single point with electric field gradients (24 atoms, 576 k-points, spin-polarised): 6.4 min on 16 vCPUs (Intel Xeon).", "r²SCAN single point with electric field gradients on a coarser k-mesh as a check (24 atoms, 240 k-points, spin-polarised): 90 s on 16 vCPUs (Intel Xeon).", "r²SCAN single point (24 atoms, 240 k-points, spin-polarised): 1.8 min on 16 vCPUs (AMD EPYC).", "Together these used 2.6 vCPU-hours."]}}